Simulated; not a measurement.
{"formula": "MgGaSn2", "space_group": "P4/mmm", "property": "Mössbauer parameters", "of": {"nucleus": "119Sn"}, "method": {"name": "r²SCAN", "program": "dft", "known_error": "In our tests its isomer shifts missed 27 measured ones by 0.12 mm/s on average, and its splittings were typically a quarter off, and too large for tin(II)."}, "notes": ["The parameters are for atoms at rest. Velocities are for the γ ray of 23.87 keV. The splitting has the sign of eQVzz, for the excited level's tabulated quadrupole moment Q of −132 mb (Stone, IAEA, INDC(NDS)-0833, 2021).", "The isomer shift is against CaSnO₃ or SnO₂, from the density at the nucleus by a straight line that is fitted to the measured shifts of 27 sites. How well it ranks similar crystals hasn't been tested.", "Spin–orbit coupling is left out, which can move the gradients at and beside Sn. In our tests it moved some heavy elements' by next to nothing, and Bi's in Bi₂Se₃ by over half.", "The remaining notes are on the crystal's structure and ground state.", "r²SCAN puts grey tin, the reference for Sn, about 0.1 eV per atom too far below white tin, the metal (against the real difference in Mehl et al., arXiv:2010.07168). So a metal's formation energy can be about 0.1 eV too high for each Sn atom, as our fit to measured intermetallics also finds, with a wide scatter. That changes its energy above the hull only where elemental Sn is a competing phase."], "values": {"sites": {"Sn": {"isomer_shift_mm_per_s": 2.63, "quadrupole_splitting_mm_per_s": -0.75, "Vzz_1e21_V_per_m2": 8.88, "asymmetry": 0.28, "Vzz_axis": "at right angles to c"}}}, "structure": {"cell": {"a": 4.642, "c": 4.286}, "sites": [["Mg", "1a", 0, 0, 0], ["Ga", "1c", 0.5, 0.5, 0], ["Sn", "2e", 0, 0.5, 0.5]], "relaxed_in": "r²SCAN", "starting_structure": "a calculated one from the Alexandria database"}, "ground_state": {"method": "r²SCAN", "program": "dft", "energy_above_hull_meV_per_atom": 174, "magnetic_order": "none"}, "notes_on_the_results": {"notes": ["By Löwdin's projections, Sn's valence shell holds 1.63 s and 2.69 p electrons, of which the p orbital along the axis of Vzz holds 0.74 electrons, and the two across it 0.97 each on average. These counts move charge from anions to cations, so they compare only between sites with like neighbours, and to about 0.03 electron. In our tests such counts followed large changes of a gradient, but not always those of about 10%. In a few test crystals an s electron was worth about +3.6 mm/s of shift, and a p electron −0.4."]}, "run_times": {"this_property": ["r²SCAN single point with electric field gradients (4 atoms, 10,404 k-points): 13 s on 16 vCPUs (AMD EPYC).", "r²SCAN single point with electric field gradients (4 atoms, 4,312 k-points): 24 s on 4 vCPUs (AMD EPYC).", "r²SCAN single point (4 atoms, 2,304 k-points): 21 s on 4 vCPUs (AMD EPYC).", "Together these used 6.5 vCPU-minutes."]}}